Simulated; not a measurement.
{"formula": "Li4Ca2MgSi2N6", "space_group": "C2/m", "property": "point defect", "of": {"defect": "Al on Si's site"}, "method": {"name": "DD-RSH-CAM supercell at one k-point, with the atoms held where r²SCAN left them after a search in PBEsol, and corrected for its size", "program": "VASP 6.6.1, with our DFT code for the band gap and the permittivities, and pydefect 0.10.1 for the correction", "known_error": "Four deep acceptors' levels were 0.4 to 1.2 eV deeper than measured."}, "notes": ["Charges from +1 to −1 were calculated, in a supercell of 90 atoms whose images lie 9.8 Å apart. There, at one mean-value k-point, away from Γ, VASP relaxed nine defect structures with PBEsol, and then, with r²SCAN, the best at each charge that the defect held. A relaxation stops, often at its first step in the second functional, once it is predicted to gain under 4 meV more in the first or 8 meV in the second, and that gain is counted. One that runs out of steps may have up to 50 meV left. The size correction (after Kumagai and Oba) uses a static permittivity of 10 to 31 by axis.", "VASP then ran DD-RSH-CAM on four of the defect's structures and on the perfect cell, with the atoms held. Those are the states that were stable in r²SCAN or might become so, and the hybrid hasn't tested any other charge. The valence-band top is the perfect cell's highest level, moved by r²SCAN's step from its k-point to the true top, and the gap of 5.5 eV is DD-RSH-CAM's by our DFT code. DD-RSH-CAM's share of exact exchange falls from 100% at short range to 22% at long range, which is the inverse of the crystal's electronic permittivity, and is half way between at 0.4 Å.", "This Al has no valence electron left to give once the defect's charge is −1, so at +1 the further holes are on the host's atoms. Only the nearest neighbours are listed, so longer bonds may be left out.", "The remaining notes are on the crystal's structure and ground state.", "The gap in r²SCAN is typically 20 to 30% too narrow, by our tests."], "caution": "Some of these results are doubtful; see the notes after them.", "values": {"host_band_gap_eV": 5.54, "stable_charges": [1, 0, -1], "further_charges_may_be_stable": true, "transition_levels": [{"charges": "+1/0", "above_valence_band_eV": 0.33, "below_conduction_band_eV": 5.22}, {"charges": "0/-1", "above_valence_band_eV": 1.26, "below_conduction_band_eV": 4.29}]}, "structure": {"cell": {"a": 5.876, "b": 9.774, "c": 5.597, "beta": 94.88}, "sites": [["Li", "8j", 0.1611, 0.1711, 0.6244], ["Ca", "4g", 0, 0.3221, 0], ["Mg", "2a", 0, 0, 0], ["Si", "4i", 0.3213, 0, 0.3674], ["N", "4i", 0.378, 0, 0.6873], ["N", "8j", 0.1776, 0.1442, 0.2521]], "relaxed_in": "r²SCAN", "starting_structure": "a calculated one from the Materials Project"}, "ground_state": {"method": "r²SCAN", "program": "our DFT code", "energy_above_hull_meV_per_atom": 0, "magnetic_order": "none"}, "notes_on_the_results": {"notes": ["As the Fermi level rises through the gap, the defect's charge goes from +1 to 0, then −1. (+1/0) lies 0.33 eV above the valence-band top and 5.22 eV below the conduction-band bottom. (0/−1) lies 1.26 eV above the valence-band top and 4.29 eV below the conduction-band bottom.", "Counting from the valence-band top, the study from r²SCAN's energies, in HSE06's gap of 4.6 eV, has (0/−1) at 0.94 eV. That puts (0/−1) 3.65 eV below HSE06's conduction-band bottom. That study's energy at a charge of 0 isn't plain r²SCAN's, whose self-interaction tends to spread a carrier. The trapped hole's energy is taken from its orbital, as calculated in the same structure without that carrier.", "At a charge of −1, it has 4 N at 1.85 to 1.96 Å, where Si had 4 N at 1.74 to 1.82 Å. At a charge of 0, with one unpaired electron and 85% of the atoms' spin on two N, it has 4 N at 1.85 to 1.91 Å, where Si had 4 N at 1.74 to 1.82 Å. At a charge of +1, it has 4 N at 1.80 to 1.84 Å, where Si had 4 N at 1.74 to 1.82 Å, and lies 0.3 Å off the site.", "With self-interaction taken out, the study in r²SCAN traps a hole 0.94 eV from the valence-band top, at a charge of 0. Methods can differ by half an eV or more on such a carrier, even on one structure.", "No starting structure put a second hole into the first one's distortion, so a state with two may lie lower than any here, which would deepen its level or add one.", "In the study in r²SCAN, the last hole at a charge of +1 is bound hardly more deeply, if at all, than one that traps itself in the perfect crystal, which gains 0.39 eV with its self-interaction avoided. So it may belong or pass to the host, and that charge may not be stable."]}, "run_times": {"this_property": ["Our DFT code, r²SCAN DFPT permittivity and Born charges with their ground state (15 atoms, 60 k-points, further k-points of its own for the field's response): 10 s on 16 vCPUs (AMD EPYC).", "Our DFT code, RPA@r²SCAN dielectric matrix at one q-point with its ground state (15 atoms, 3 k-points, 668 empty bands, 150 eV screening cutoff): 7 s on 16 vCPUs (AMD EPYC).", "Our DFT code, DD-RSH-CAM single point (15 atoms, 36 k-points): 26 s on 16 vCPUs (AMD EPYC).", "Our DFT code, DD-RSH-CAM's screened stand-in single point with band energies (15 atoms, 36 k-points, bands at 5 k-points): 42 s on 16 vCPUs (AMD EPYC).", "Our DFT code, r²SCAN single point (15 atoms, 60 k-points): 8 s on 4 vCPUs (AMD EPYC).", "Our DFT code, HSE06 single point with band energies (15 atoms, 36 k-points, bands at 5 k-points): 34 s on 16 vCPUs (AMD EPYC).", "Our DFT code, r²SCAN single point with band energies (15 atoms, 126 k-points, bands at 4 k-points): 12 s on 4 vCPUs (AMD EPYC).", "Our DFT code, r²SCAN DFPT Γ-point phonons, permittivity and Born charges with their ground state (15 atoms, 60 k-points, further k-points of its own for the field's response): 26 s on 16 vCPUs (AMD EPYC).", "Our DFT code, r²SCAN DFPT Γ-point phonons with their ground state (15 atoms, 240 k-points): 39 s on 16 vCPUs (AMD EPYC).", "pydefect, finite-size charge corrections, 16 runs: 2 to 4 s each on 4 vCPUs, summing to 35 s.", "Its runs, timed or not, include those on the perfect crystal, and the semilocal search for the defect's structures."]}}